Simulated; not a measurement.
{"formula": "Cs2SeO4", "space_group": "Pnma", "property": "phonon spectrum", "method": {"name": "harmonic phonons by finite displacements in r²SCAN", "program": "The DFT code for the forces and phonopy 4.13 for the interpolation, with our own scripts for the force constants and sums", "known_error": "In our tests of r²SCAN on insulators without moments, the highest optical frequency at Γ, without any longitudinal shift, was typically 1.3% from the measured one (91 crystals) and the entropy at 298 K 1.2% (62), with nine in ten within about 6 and 4%, but one soft polar mode was 30% too low."}, "notes": ["The force constants are from frozen waves at 8 distinct wavevectors, on a superlattice that is at least 12 Å across.", "The LO–TO splitting is from Born charges and ε∞ found by perturbation theory with r²SCAN.", "The optical frequencies at Γ are without the shift of the longitudinal modes.", "The sums over the modes are given whether or not the crystal survives to each temperature, and leave out anharmonicity and thermal expansion.", "An instability between the calculated wavevectors could be missed, as could a weak one to a uniform strain.", "The Debye temperature is that of a Debye spectrum with the same mean frequency, and can lie far from the usual one, which rests on the sound waves.", "The dispersion's lines are in the reciprocal axes of the conventional cell, and run from Γ up to the wave that doubles the primitive cell. A point with * is interpolated, which is least sure for the lowest branches, and can make a real mode imaginary. At ζ = 0 the longitudinal modes have their shift for that direction.", "Wavevectors q are in the reciprocal axes of the conventional cell.", "The remaining notes are on the crystal's structure and ground state.", "The gap in r²SCAN is typically 20 to 30% too narrow, by our tests."], "caution": "The crystal's structure or ground state is in some doubt; see the notes after the results.", "values": {"has_imaginary_modes": false, "highest_frequency_cm-1": 892, "optical_frequencies_at_gamma_cm-1": [32, 38, 39, 43, 44, 49, 50, 50, 51, 51, 54, 54, 54, 58, 61, 62, 63, 63, 65, 69, 71, 74, 77, 79, 81, 83, 84, 86, 88, 91, 91, 92, 92, 92, 94, 95, 98, 100, 102, 103, 104, 104, 106, 110, 110, 318, 322, 323, 323, 324, 328, 328, 328, 393, 397, 397, 397, 401, 402, 402, 403, 406, 411, 412, 422, 828, 828, 828, 828, 842, 846, 848, 848, 848, 848, 849, 858, 865, 865, 876, 878], "highest_longitudinal_frequency_at_gamma_cm-1": 892, "frequencies_at_zone_boundary_cm-1": {"q = (0, 0, 1/2)": [22, 22, 23, 23, 41, 41, 45, 45, 46, 46, 52, 52, 52, 52, 56, 56, 57, 57, 58, 58, 62, 62, 70, 70, 78, 78, 80, 80, 84, 84, 89, 89, 91, 91, 92, 92, 95, 95, 98, 98, 101, 101, 105, 105, 106, 106, 123, 123, 320, 320, 323, 323, 326, 326, 328, 328, 397, 397, 400, 400, 402, 402, 402, 402, 411, 411, 420, 420, 828, 828, 828, 828, 844, 844, 848, 848, 849, 849, 861, 861, 871, 871, 880, 880], "q = (1/2, 0, 0)": [30, 30, 30, 30, 44, 44, 46, 46, 48, 48, 50, 50, 54, 54, 58, 58, 59, 59, 62, 62, 64, 64, 70, 70, 78, 78, 80, 80, 80, 80, 84, 84, 90, 90, 93, 93, 97, 97, 98, 98, 100, 100, 105, 105, 110, 110, 119, 119, 320, 320, 325, 325, 326, 326, 327, 327, 395, 395, 398, 398, 399, 399, 401, 401, 417, 417, 422, 422, 828, 828, 828, 828, 843, 843, 848, 848, 848, 848, 856, 856, 874, 874, 885, 885], "q = (1/2, 0, 1/2)": [34, 34, 35, 35, 37, 37, 37, 37, 53, 53, 53, 53, 57, 57, 57, 57, 58, 58, 61, 61, 66, 66, 70, 70, 72, 72, 79, 79, 81, 81, 84, 84, 92, 92, 96, 96, 97, 97, 99, 99, 101, 101, 105, 105, 112, 112, 112, 112, 321, 321, 325, 325, 326, 326, 327, 327, 396, 396, 398, 398, 399, 399, 401, 401, 418, 418, 421, 421, 828, 828, 828, 828, 846, 846, 848, 848, 848, 848, 854, 854, 877, 877, 882, 882], "q = (0, 1/2, 0)": [36, 36, 36, 36, 44, 44, 45, 45, 48, 48, 49, 49, 52, 52, 53, 53, 61, 61, 62, 62, 67, 67, 67, 67, 75, 75, 83, 83, 84, 84, 88, 88, 90, 90, 92, 92, 98, 98, 101, 101, 105, 105, 106, 106, 110, 110, 111, 111, 318, 318, 321, 321, 331, 331, 333, 333, 394, 394, 401, 401, 405, 405, 407, 407, 414, 414, 414, 414, 828, 828, 828, 828, 844, 844, 844, 844, 854, 854, 861, 861, 867, 867, 881, 881], "q = (0, 1/2, 1/2)": [37, 37, 40, 40, 43, 43, 46, 46, 47, 47, 48, 48, 51, 51, 54, 54, 57, 57, 64, 64, 65, 65, 68, 68, 75, 75, 83, 83, 86, 86, 88, 88, 90, 90, 91, 91, 98, 98, 100, 100, 106, 106, 106, 106, 110, 110, 111, 111, 319, 319, 321, 321, 332, 332, 332, 332, 393, 393, 400, 400, 405, 405, 408, 408, 411, 411, 416, 416, 828, 828, 828, 828, 842, 842, 844, 844, 854, 854, 862, 862, 865, 865, 882, 882], "q = (1/2, 1/2, 0)": [43, 43, 43, 43, 47, 47, 47, 47, 52, 52, 52, 52, 54, 54, 54, 54, 59, 59, 59, 59, 71, 71, 71, 71, 80, 80, 80, 80, 83, 83, 83, 83, 88, 88, 88, 88, 100, 100, 100, 100, 105, 105, 105, 105, 110, 110, 110, 110, 320, 320, 320, 320, 332, 332, 332, 332, 396, 396, 396, 396, 402, 402, 402, 402, 419, 419, 419, 419, 828, 828, 828, 828, 844, 844, 844, 844, 860, 860, 860, 860, 873, 873, 873, 873], "q = (1/2, 1/2, 1/2)": [44, 44, 44, 44, 47, 47, 47, 47, 50, 50, 50, 50, 53, 53, 53, 53, 60, 60, 60, 60, 71, 71, 71, 71, 80, 80, 80, 80, 84, 84, 84, 84, 89, 89, 89, 89, 100, 100, 100, 100, 107, 107, 107, 107, 109, 109, 109, 109, 321, 321, 321, 321, 333, 333, 333, 333, 395, 395, 395, 395, 402, 402, 402, 402, 419, 419, 419, 419, 828, 828, 828, 828, 844, 844, 844, 844, 859, 859, 859, 859, 875, 875, 875, 875]}, "dispersion_cm-1": {"(ζ, 0, 0)": {"ζ = 0": [0, 0, 0, 32, 38, 39, 43, 44, 49, 50, 50, 51, 51, 54, 54, 54, 58, 62, 62, 63, 64, 65, 69, 71, 74, 77, 79, 81, 83, 84, 86, 88, 91, 91, 92, 92, 92, 95, 99, 100, 102, 103, 104, 104, 106, 108, 110, 133, 318, 322, 323, 323, 324, 328, 328, 328, 393, 397, 397, 397, 402, 402, 403, 406, 411, 412, 422, 425, 828, 828, 828, 828, 842, 846, 848, 848, 848, 848, 849, 865, 865, 876, 878, 892], "ζ = 1/4*": [16, 16, 29, 35, 37, 42, 43, 44, 48, 48, 50, 50, 51, 55, 56, 57, 58, 61, 62, 63, 64, 69, 69, 71, 72, 77, 78, 80, 81, 83, 85, 86, 90, 91, 91, 94, 96, 97, 99, 99, 101, 101, 104, 106, 107, 109, 111, 129, 319, 322, 324, 324, 324, 327, 327, 328, 393, 396, 398, 398, 398, 401, 402, 404, 412, 416, 422, 424, 828, 828, 828, 828, 842, 845, 848, 848, 848, 849, 850, 863, 869, 876, 878, 891], "ζ = 1/2": [30, 30, 30, 30, 44, 44, 46, 46, 48, 48, 50, 50, 54, 54, 58, 58, 59, 59, 62, 62, 64, 64, 70, 70, 78, 78, 80, 80, 80, 80, 84, 84, 90, 90, 93, 93, 97, 97, 98, 98, 100, 100, 105, 105, 110, 110, 119, 119, 320, 320, 325, 325, 326, 326, 327, 327, 395, 395, 398, 398, 399, 399, 401, 401, 417, 417, 422, 422, 828, 828, 828, 828, 843, 843, 848, 848, 848, 848, 856, 856, 874, 874, 885, 885]}, "(0, ζ, 0)": {"ζ = 0": [0, 0, 0, 32, 38, 39, 43, 44, 49, 50, 50, 51, 51, 54, 54, 54, 58, 61, 62, 63, 65, 65, 71, 74, 77, 79, 79, 81, 83, 84, 86, 88, 91, 91, 92, 92, 92, 94, 95, 99, 102, 103, 104, 104, 106, 110, 110, 132, 318, 322, 323, 323, 324, 328, 328, 328, 393, 397, 397, 401, 402, 402, 403, 406, 411, 412, 420, 422, 828, 828, 828, 828, 842, 846, 848, 848, 848, 849, 858, 865, 865, 876, 878, 885], "ζ = 1/4*": [20, 21, 32, 39, 39, 42, 44, 46, 46, 48, 51, 51, 53, 54, 54, 55, 57, 60, 60, 61, 62, 69, 70, 76, 77, 79, 79, 80, 82, 82, 88, 88, 90, 90, 92, 93, 94, 96, 97, 99, 104, 104, 106, 106, 107, 108, 109, 125, 318, 320, 322, 324, 327, 328, 330, 332, 393, 394, 397, 402, 403, 405, 408, 409, 409, 410, 418, 419, 828, 828, 828, 828, 842, 844, 846, 847, 851, 852, 860, 864, 865, 872, 877, 884], "ζ = 1/2": [36, 36, 36, 36, 44, 44, 45, 45, 48, 48, 49, 49, 52, 52, 53, 53, 61, 61, 62, 62, 67, 67, 67, 67, 75, 75, 83, 83, 84, 84, 88, 88, 90, 90, 92, 92, 98, 98, 101, 101, 105, 105, 106, 106, 110, 110, 111, 111, 318, 318, 321, 321, 331, 331, 333, 333, 394, 394, 401, 401, 405, 405, 407, 407, 414, 414, 414, 414, 828, 828, 828, 828, 844, 844, 844, 844, 854, 854, 861, 861, 867, 867, 881, 881]}, "(0, 0, ζ)": {"ζ = 0": [0, 0, 0, 32, 38, 39, 43, 44, 49, 50, 50, 51, 51, 54, 54, 54, 58, 61, 63, 63, 63, 65, 69, 71, 74, 77, 80, 81, 84, 86, 87, 91, 91, 92, 92, 92, 94, 95, 98, 99, 100, 102, 103, 104, 106, 110, 110, 132, 318, 322, 323, 323, 324, 328, 328, 328, 397, 397, 397, 401, 402, 402, 403, 404, 411, 412, 417, 422, 828, 828, 828, 828, 842, 848, 848, 848, 848, 849, 858, 865, 865, 876, 878, 881], "ζ = 1/4*": [11, 12, 22, 30, 32, 41, 44, 46, 49, 50, 50, 52, 52, 54, 54, 55, 57, 58, 60, 62, 62, 65, 69, 71, 74, 78, 80, 81, 84, 84, 87, 90, 91, 91, 92, 93, 93, 97, 98, 98, 100, 102, 103, 104, 106, 108, 115, 129, 319, 321, 323, 324, 324, 328, 328, 328, 397, 397, 398, 401, 402, 402, 402, 404, 411, 411, 418, 422, 828, 828, 828, 828, 842, 846, 848, 848, 848, 849, 859, 863, 868, 874, 879, 881], "ζ = 1/2": [22, 22, 23, 23, 41, 41, 45, 45, 46, 46, 52, 52, 52, 52, 56, 56, 57, 57, 58, 58, 62, 62, 70, 70, 78, 78, 80, 80, 84, 84, 89, 89, 91, 91, 92, 92, 95, 95, 98, 98, 101, 101, 105, 105, 106, 106, 123, 123, 320, 320, 323, 323, 326, 326, 328, 328, 397, 397, 400, 400, 402, 402, 402, 402, 411, 411, 420, 420, 828, 828, 828, 828, 844, 844, 848, 848, 849, 849, 861, 861, 871, 871, 880, 880]}}, "density_of_states": {"bin_width_cm-1": 50, "percent_of_modes": [11, 36, 10, 0, 0, 0, 10, 5, 10, 0, 0, 0, 0, 0, 0, 0, 10, 9]}, "mean_frequency_cm-1": 293, "mean_frequency_by_element_cm-1": {"Cs": 60, "Se": 323, "O": 401}, "debye_temperature_of_the_mean_frequency_K": 562, "widest_gap_cm-1": 403, "branch_groups": [{"branches": 48, "range_cm-1": [0, 133], "kinetic_energy_percent": {"Cs": 50, "O": 36, "Se": 14}}, {"branches": 8, "range_cm-1": [318, 333], "kinetic_energy_percent": {"O": 100}}, {"branches": 12, "range_cm-1": [392, 425], "kinetic_energy_percent": {"O": 78, "Se": 22}}, {"branches": 4, "range_cm-1": [828, 828], "kinetic_energy_percent": {"O": 99}}, {"branches": 12, "range_cm-1": [842, 892], "kinetic_energy_percent": {"O": 78, "Se": 22}}], "zero_point_energy_meV_per_atom": 54.5, "vibrational_free_energy_meV_per_atom": {"50 K": 53, "100 K": 47, "200 K": 25, "298 K": -5, "600 K": -137, "1000 K": -367}, "vibrational_entropy_J_per_K_mol_atoms": {"50 K": 7.1, "100 K": 15.4, "200 K": 26.2, "298 K": 33.7, "600 K": 49.0, "1000 K": 61.1}, "isochoric_heat_capacity_J_per_K_mol_atoms": {"50 K": 9.9, "100 K": 13.8, "200 K": 17.7, "298 K": 20.0, "600 K": 23.2, "1000 K": 24.2}, "isochoric_specific_heat_at_298_K_J_per_g_K": 0.343, "mean_on_site_force_constant_N_per_m": {"Cs": 33, "Se": 943, "O": 239}, "rms_displacement_along_one_axis_at_298_K_Å": {"Cs": 0.149, "Se": 0.122, "O": 0.178}, "rms_displacement_along_one_axis_at_0_K_Å": {"Cs": 0.049, "Se": 0.044, "O": 0.078}, "rms_displacement_by_axis_at_298_K_Å": {"Cs": {"a": 0.147, "b": 0.152, "c": 0.149}, "Se": {"a": 0.12, "b": 0.125, "c": 0.12}, "O": {"a": 0.176, "b": 0.18, "c": 0.177}}}, "measured": ["Measured: standard entropy 220.71 J/(mol K) (298.15 K, derived from Gibbs energy and enthalpy).", "Measured: standard entropy 220.7 J/(mol K) (powder, 298.15 K, uncertainty 13.2 J/mol/K)."], "structure": {"cell": {"a": 8.415, "b": 6.436, "c": 11.296}, "sites": [["Cs", "4c", 0.0114, 0.25, 0.2028], ["Cs", "4c", 0.3264, 0.25, 0.9094], ["Se", "4c", 0.2649, 0.25, 0.5808], ["O", "4c", 0.2011, 0.25, 0.4422], ["O", "4c", 0.4605, 0.25, 0.5858], ["O", "8d", 0.1955, 0.0405, 0.6477]], "relaxed_in": "r²SCAN", "starting_structure": "a measured one from the Crystallography Open Database"}, "ground_state": {"method": "r²SCAN", "program": "dft", "energy_above_hull_meV_per_atom": 0, "magnetic_order": "none"}, "notes_on_the_results": {"notes": ["The zone's boundary is listed only where a wave doubles the cell. The softest mode there has 64% of its kinetic energy on Cs, 19% on Se and 17% on O, and moves the atoms mostly along b. O moves furthest.", "The remaining notes are on the crystal's structure and ground state.", "Learned potentials relaxed some other structures of this formula and put them higher, and DFT didn't calculate them, so one may still be lower."]}, "run_times": {"this_property": ["r²SCAN single point (28 atoms, 32 k-points): 39 s on 4 vCPUs (AMD EPYC).", "r²SCAN single point, 109 runs: from 11 s (28 atoms, 32 k-points) to 67 s (56 atoms, 16 k-points) on 16 vCPUs, summing to 45 min.", "r²SCAN DFPT permittivity and Born charges with their ground state (28 atoms, 18 k-points, further k-points of its own for the field's response): 22 s on 16 vCPUs (AMD EPYC).", "phonopy, phonon spectrum and thermal properties from given force constants (28 atoms): 5 s on 4 vCPUs (AMD EPYC).", "phonopy, phonon density of states from given force constants (28 atoms): 2 s on 4 vCPUs (AMD EPYC).", "phonopy, phonon dispersion from given force constants (28 atoms): 2 s on 4 vCPUs (AMD EPYC).", "Together these used 12 vCPU-hours."]}}